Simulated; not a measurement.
{"material": "amorphous Sb₂₉Ge₈Se₅₃Te₁₀", "nominal_atomic_percent": {"Ge": 8.0, "Sb": 29.0, "Se": 53.0, "Te": 10.0}, "how_its_cells_were_made": "A learned potential (a NEP) cooled 6 melts of about 100 atoms (starting temperature 1200 K) at 0.7 K/ps, under 0.3 GPa, and another, PET-MAD, annealed them. VASP, in r²SCAN+rVV10 without spin, then relaxed each glass's atoms and volume at 0 K. The melts were cooled under a load, which was chosen to bring six trial glasses near their measured densities. So fast a quench leaves more disorder than a real glass has, and the composition may really crystallise or unmix.", "cell": "Number 6 of 6. One cell's values scatter about the glass's.", "atoms_in_the_cell": {"Ge": 8, "Sb": 30, "Se": 54, "Te": 10}, "structure": {"method": "A learned potential's quench, last relaxed in r²SCAN+rVV10 by our DFT code.", "cubic_cell_side_angstrom": 14.769, "positions_angstrom": {"Ge": [[12.08, 13.95, 3.07], [7.68, 3.04, 2.87], [1.09, 6.17, 1.4], [14.46, 5.47, 9.76], [10.83, 5.12, 1.89], [6.73, 9.14, 2.49], [8.15, 14.29, 12.45], [3.43, 4.61, 8.89]], "Sb": [[9.59, 8.94, 13.64], [12.26, 11.56, 5.62], [13.81, 10.35, 13.08], [9.77, 5.54, 12.99], [7.97, 7.14, 8.71], [8.31, 0.45, 8.63], [5.46, 4.27, 0.77], [10.86, 1.72, 0.47], [11.84, 2.93, 10.15], [0.29, 7.04, 12.77], [14.64, 9.26, 8.32], [10.8, 7.86, 5.95], [9.99, 0.73, 5.29], [4.3, 0.64, 0.01], [5.5, 2.04, 10.74], [9.7, 3.91, 7.23], [6.27, 11.19, 13.61], [4.02, 9.36, 9.06], [4.93, 1.47, 5.24], [1.52, 0.33, 3.55], [4.86, 7.99, 5.56], [3.43, 8.75, 0.44], [4.45, 12.39, 6.71], [2.33, 4.39, 4.42], [10.04, 9.64, 2.93], [2.27, 12.27, 13.62], [0.43, 12.7, 9.83], [1.33, 1.44, 10.92], [11.45, 13.4, 13.53], [13.28, 4.7, 4.69]], "Se": [[7.85, 7.16, 12.32], [7.14, 0.96, 3.88], [12.08, 5.78, 6.85], [1.89, 6.33, 9.57], [3.73, 2.56, 1.68], [7.54, 2.65, 0.53], [10.01, 4.76, 9.69], [1.82, 14.66, 14.66], [7.39, 2.63, 7.59], [5.12, 10.06, 3.95], [11.47, 7.49, 12.61], [2.93, 9.4, 6.62], [2.34, 7.55, 2.81], [9.93, 3.6, 3.54], [8.97, 13.74, 14.59], [8.25, 5.93, 6.43], [8.09, 10.92, 1.69], [9.76, 10.89, 5.15], [5.4, 14.76, 7.37], [6.47, 8.94, 7.44], [12.63, 0.27, 5.1], [11.67, 10.69, 14.47], [2.7, 2.36, 8.86], [14.21, 0.4, 9.41], [6.19, 4.82, 3.26], [13.03, 11.18, 8.99], [12.84, 11.72, 3.03], [9.06, 13.59, 6.74], [9.13, 6.24, 0.7], [4.94, 11.76, 9.19], [14.22, 12.85, 12.37], [10.94, 1.05, 8.57], [2.71, 14.02, 10.7], [0.59, 5.81, 5.72], [12.91, 0.12, 1.04], [0.47, 4.1, 2.37], [13.81, 3.58, 8.45], [4.16, 5.0, 6.71], [13.92, 7.11, 0.34], [5.9, 7.87, 0.69], [3.97, 14.24, 3.85], [1.61, 10.22, 10.27], [1.58, 2.05, 5.5], [12.23, 6.58, 3.14], [9.75, 14.18, 3.05], [5.96, 13.45, 12.17], [0.72, 10.7, 0.28], [14.08, 4.74, 12.0], [13.16, 9.09, 5.65], [4.15, 2.5, 12.93], [12.18, 3.96, 0.32], [8.29, 7.78, 3.62], [13.23, 7.53, 9.69], [11.53, 1.25, 12.77]], "Te": [[4.27, 11.75, 0.89], [4.41, 9.58, 12.31], [8.19, 2.03, 11.78], [2.63, 5.95, 14.01], [5.47, 4.86, 10.52], [8.68, 10.39, 11.32], [9.91, 12.86, 10.94], [10.14, 8.97, 8.47], [1.92, 13.56, 7.28], [0.71, 12.68, 4.97]]}}, "density": {"method": "The volume that VASP's r²SCAN+rVV10 gave after the learned potential's quench.", "known_error": "It was about 4% under the measured density in 32 chalcogenide glasses and films.", "g_per_cm3": 5.04}, "thermal_conductivity": {"method": "Calculated by the harmonic theory of Allen and Feldman, in r²SCAN+rVV10 without spin, by our plane-wave PAW DFT code. That relaxed the cell's atoms again at its volume, to 0.003 eV/Å, and found its force constants by perturbation theory, at 300 eV and Γ. They were interpolated to 4×4×4 wavevectors. The long-ranged forces of the Born charges are left out in this cell, where the filled and empty levels at that k-point, which may be a defect's, lie within 0.5 eV, and the levels there are smeared by 0.05 eV. A mode's diffusivity sums its couplings to the others by the heat flux, and we gave that sum's delta function a Gaussian's standard deviation of 0.33 meV, which is four spacings of the lower half of the modes. The modes have Bose–Einstein statistics, and the structure is frozen at every temperature. Anharmonicity, the long free paths of sound waves, any electrons' heat and a film's interfaces are left out.", "known_error": "It usually reads low, and it failed its check on changes. For about 35 chalcogenide glasses and films at room temperature, it gave a median of about 0.75 of the measured value, and 0.6 to 1.15 for eight in ten. Most bulk selenides read about 0.7, as did Ge₂Sb₂Te₅, the best-measured film, while one laboratory's films and two Te-rich glasses mostly read high. It followed the changes among bulk Ge–Ga–Se glasses, but among like tellurides it did worse than assuming none. Other temperatures are unchecked, and many such glasses soften or crystallise below 600 K.", "at_300_k_w_per_m_k": 0.147, "along_x_y_and_z_at_300_k_w_per_m_k": [0.145, 0.147, 0.15], "by_temperature_w_per_m_k": {"100 K": 0.135, "150 K": 0.142, "200 K": 0.145, "250 K": 0.147, "300 K": 0.147, "400 K": 0.148, "500 K": 0.149, "600 K": 0.149}}, "run_times": ["r²SCAN+rVV10 relaxation, perturbation theory and Allen–Feldman sums in our DFT code (102 atoms): 2,529 s on 16 vCPUs (AMD EPYC)."]}